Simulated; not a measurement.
{"formula": "Mn3OF5", "space_group": "P2/m", "property": "electric field gradients and quadrupole couplings", "method": {"name": "r²SCAN+U (U = 1.7 eV on Mn)", "program": "dft", "known_error": "In our tests on 74 crystals, none a known magnet or with a U, 83 quadrupole couplings lay typically 10% from the measured ones, but small ones can be far off, and in four salts with nearly degenerate d orbitals Fe's Mössbauer splittings were mostly 1.6 to 3 times too large."}, "notes": ["The gradients are for atoms at rest. Vzz is the tensor's principal value of largest size. A coupling is the size of eQVzz/h, for the isotope's tabulated quadrupole moment Q (Stone, IAEA, INDC(NDS)-0833, 2021). A site's number counts its element's sites in the structure's order.", "The gradients are those of the magnetic state, whose order, uneven filling of the orbitals or slight distortion can give a site a gradient or an asymmetry that the structure's symmetry forbids. Where it makes a site's atoms differ, the largest is given. An NQR line leaves out the hyperfine field of that order, which would split it.", "The remaining notes are on the crystal's structure and ground state.", "In our tests on five chlorides and bromides, the gap in r²SCAN with a U was up to 1.5 eV too narrow. We have tested no fluoride, whose gap may be several eV too narrow.", "r²SCAN+U can choose the wrong magnetic order, or give one to a crystal that really has none."], "caution": "Some of these results are doubtful; see the notes after them.", "values": {"sites": {"Mn1": {"Vzz_1e21_V_per_m2": 2.74, "asymmetry": 0.82, "Vzz_axis": "at 83° to its shortest bond (to F)", "isotope": "55Mn", "quadrupole_coupling_size_MHz": 21.9, "highest_NQR_line_MHz": 5.97}, "Mn2": {"Vzz_1e21_V_per_m2": 1.04, "asymmetry": 0.17, "Vzz_axis": "at 49° to its shortest bond (to F)", "isotope": "55Mn", "quadrupole_coupling_size_MHz": 8.28, "highest_NQR_line_MHz": 2.47}, "Mn3": {"Vzz_1e21_V_per_m2": 1.33, "asymmetry": 0.59, "Vzz_axis": "at 89° to its shortest bond (to O)", "isotope": "55Mn", "quadrupole_coupling_size_MHz": 10.6, "highest_NQR_line_MHz": 3.0}, "Mn4": {"Vzz_1e21_V_per_m2": 3.76, "asymmetry": 0.15, "Vzz_axis": "at 53° to its shortest bond (to O)", "isotope": "55Mn", "quadrupole_coupling_size_MHz": 30.0, "highest_NQR_line_MHz": 8.96}, "O": {"Vzz_1e21_V_per_m2": -10.1, "asymmetry": 0.03, "isotope": "17O", "quadrupole_coupling_size_MHz": 6.27, "highest_NQR_line_MHz": 1.88}, "F1": {"Vzz_1e21_V_per_m2": -6.62, "asymmetry": 0.84}, "F2": {"Vzz_1e21_V_per_m2": -7.65, "asymmetry": 0.07}, "F3": {"Vzz_1e21_V_per_m2": -6.68, "asymmetry": 0.34}, "F4": {"Vzz_1e21_V_per_m2": -6.69, "asymmetry": 0.41}, "F5": {"Vzz_1e21_V_per_m2": -5.74, "asymmetry": 0.5}}}, "structure": {"cell": {"a": 4.879, "b": 3.158, "c": 14.548, "beta": 92.53}, "sites": [["Mn", "1a", 0, 0, 0], ["Mn", "1h", 0.5, 0.5, 0.5], ["Mn", "2m", 0.0164, 0, 0.672], ["Mn", "2n", 0.4781, 0.5, 0.825], ["O", "2m", 0.3027, 0, 0.7669], ["F", "2m", 0.2928, 0, 0.43], ["F", "2m", 0.3152, 0, 0.1083], ["F", "2n", 0.1896, 0.5, 0.2684], ["F", "2n", 0.1935, 0.5, 0.598], ["F", "2n", 0.2075, 0.5, 0.9394]], "relaxed_in": "r²SCAN+U (U = 1.7 eV on Mn)", "starting_structure": "a calculated one from the Materials Project"}, "ground_state": {"method": "r²SCAN+U", "program": "dft", "energy_above_hull_meV_per_atom": 46, "magnetic_order": "antiferromagnetic"}, "notes_on_the_results": {"notes": ["By Löwdin's projections, Mn1's d orbitals hold 5.18 electrons, and dxy + dx²−y² − (dxz + dyz)/2 − dz² is +0.03, with z along the axis of Vzz; Mn3's d orbitals hold 5.09 electrons, and dxy + dx²−y² − (dxz + dyz)/2 − dz² is −0.07, with z along the axis of Vzz; Mn4's d orbitals hold 5.04 electrons, and dxy + dx²−y² − (dxz + dyz)/2 − dz² is +0.14, with z along the axis of Vzz. These counts move charge from anions to cations, so they compare only between sites with like neighbours, and to about 0.03 electron. A positive imbalance makes Vzz more positive, but uneven p orbitals, which aren't counted, often outweigh it.", "Where the asymmetry is near 1, Vzz's sign and axis say little.", "The remaining notes are on the crystal's structure and ground state.", "Another structure of this formula, one from the Materials Project in space group C2/m, lies 24 meV per atom below the crystal.", "The electrons with a U may settle in several states, and this is the lowest that a search found in this cell."]}, "run_times": {"this_property": ["r²SCAN+U single point with electric field gradients (36 atoms, 216 k-points, spin-polarised): 1.7 min on 16 vCPUs (Intel Xeon).", "r²SCAN+U single point (36 atoms, 216 k-points, spin-polarised): 2.5 min on 16 vCPUs (Intel Xeon).", "Together these used 66 vCPU-minutes."]}}